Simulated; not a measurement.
{"formula": "Pd2Au2Zn5", "space_group": "P-1", "property": "Bader charges", "method": {"name": "r²SCAN, with Bader's analysis of the density", "program": "our DFT code", "known_error": "In our tests on over 100 crystals, our DFT code's and VASP's mean charges of an element differed by 0.01 e in the median, and by about 0.3 e at most, in perchlorates, where our DFT code's match a calculation with all the electrons."}, "notes": ["A Bader charge is not an oxidation state: in a salt it's usually smaller, and in an alloy it also counts how the atoms share the space.", "Our own script averages the atoms' charges, and gives any maximum of the density on a bond between two like atoms of a non-metal or metalloid to those atoms.", "Electrons between the atoms, as in an electride, count as an atom's unless the density has a maximum there.", "The values leave out spin–orbit coupling."], "values": {"mean_charges_e": {"Pd": -0.45, "Au": -0.61, "Zn": 0.42}, "mean_basin_volumes_Å3": {"Pd": 17.2, "Au": 19.6, "Zn": 12.1}}, "structure": {"cell": {"a": 4.734, "b": 4.849, "c": 6.202, "alpha": 83.56, "beta": 73.96, "gamma": 78.75}, "sites": [["Pd", "2i", 0.164, 0.1864, 0.5739], ["Au", "2i", 0.2271, 0.4141, 0.1214], ["Zn", "1a", 0, 0, 0], ["Zn", "2i", 0.3178, 0.6542, 0.6601], ["Zn", "2i", 0.4094, 0.8715, 0.2306]], "relaxed_in": "r²SCAN", "starting_structure": "a calculated one from the Alexandria database"}, "ground_state": {"method": "r²SCAN", "program": "our DFT code", "energy_above_hull_meV_per_atom": 42, "magnetic_order": "none"}, "run_times": {"this_property": ["Our DFT code, r²SCAN single point with Bader charges (9 atoms, 720 k-points): 29 s on 16 vCPUs (AMD EPYC)."]}}